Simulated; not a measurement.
{"formula": "SrCuSb", "space_group": "P6_3/mmc", "property": "point defect", "of": {"defect": "Mg on Cu's site"}, "method": {"name": "r²SCAN+rVV10 supercell at one k-point, searched from several starting structures in PBEsol, corrected for its size, and set against HSE06's band edges", "program": "VASP 6.6.1, with our DFT code for the band edges and the permittivity, and pydefect 0.10.1 for the correction", "known_error": "Twenty donors' levels were 0.15 eV from measured ones on average, but the seven deeper than 0.1 eV were 0.4 off and the worst 1.4; formation energies were 0.5 eV off for Schottky and Frenkel pairs, nearly all in halides, and a like calculation of neutral oxygen vacancies was 0.8 eV off; those tests had no host whose gap r²SCAN closes."}, "notes": ["Only the nearest neighbours are listed, so longer bonds may be left out."], "caution": "Some of these results are doubtful; see the notes after them.", "structure": {"cell": {"a": 4.494, "c": 8.806}, "sites": [["Sr", "2a", 0, 0, 0], ["Cu", "2c", "1/3", "2/3", 0.25], ["Sb", "2d", "1/3", "2/3", 0.75]], "relaxed_in": "r²SCAN+rVV10", "starting_structure": "a calculated one from the Materials Project"}, "values": {"host_band_gap_eV": 0.4, "stable_charges": [1, 0], "transition_levels": [{"charges": "+1/0", "above_valence_band_eV": 0.37, "below_conduction_band_eV": 0.03, "kind": "shallow donor"}], "formation_energy_with_fermi_level_at_valence_band_top_eV": {"+1": 1.07, "0": 1.44}, "formation_energy_with_fermi_level_in_mid_gap_eV": 1.28, "growth_for_these_energies": {"favours_the_defect": "most", "chemical_potentials_from_elements_at_0_K_eV": {"Mg": -0.63, "Cu": 0.0}, "in_equilibrium_with": ["elemental Cu", "solid Sr₂MgSb₂ from OQMD"]}}, "ground_state": {"method": "r²SCAN+rVV10", "program": "our DFT code", "energy_above_hull_meV_per_atom": 0, "magnetic_order": "none"}, "notes_on_the_results": {"notes": ["Charges from +1 to −1 were calculated, in a supercell of 48 atoms whose images lie 11.8 Å apart. There, at one mean-value k-point, away from Γ, VASP relaxed ten defect structures with PBEsol, and then, with r²SCAN+rVV10, the best at each charge that the defect held. A relaxation stops, often at its first step in the second functional, once it is predicted to gain under 4 meV more in the first or 8 meV in the second, and that gain is counted. One that runs out of steps may have up to 50 meV left. The size correction (after Kumagai and Oba) uses a static permittivity of 16.2 to 18.4 by axis. That permittivity may not be converged.", "Aligned by the mean electrostatic potential, HSE06's valence-band top lies 0.24 eV below r²SCAN+rVV10's, and its conduction-band bottom 0.13 eV above r²SCAN+rVV10's, whose gap is 0.03 eV with the supercell's settings. Since its bands meet or nearly do, r²SCAN+rVV10's edges needn't be the same states as HSE06's, so whatever rests on them is rough. Spin–orbit coupling is left out, and may narrow that gap by up to a few tenths of an eV. Unless it is said below, a deep level stays put while those edges move, so its depth changes by that edge's shift.", "The level (+1/0) is shallow: no deeper state of its electron was found by a search that began in PBEsol, and a hydrogen-like model with a calculated band mass of 0.75 free-electron masses binds it by roughly 0.033 eV.", "At a charge of +1, it has 3 Sb at 2.72 Å, where Cu had 3 Sb at 2.59 Å.", "At a charge of −1 the extra electrons spread widely from each of the search's usual starting structures that settled in PBEsol, whose conduction band lies too low. So four distorted starting structures were relaxed again at a k-point where that band lies 0.11 eV higher. None gave a settled structure with those electrons localised in the gap. A DX centre isn't ruled out.", "The remaining notes are on the crystal's structure and ground state.", "In r²SCAN+rVV10, a gap as narrow as this crystal's is often half the real one, or less.", "Spin–orbit coupling takes the ground state's density of states at the Fermi level from 0.00 to 0.09 per eV per atom."]}, "run_times": {"this_property": ["Our DFT code, r²SCAN single point, 2 runs (6 atoms): 6 s (75 k-points) and 8 s (405 k-points) on 4 vCPUs (AMD EPYC).", "Our DFT code, r²SCAN single point with band energies, 4 runs (6 atoms, 196 k-points): from 8 s (bands at 12 k-points) to 12 s (bands at 77 k-points) on 4 vCPUs (AMD EPYC), summing to 36 s.", "Our DFT code, HSE06 single point with band energies, 2 runs (6 atoms, 108 k-points): 23 s (bands at 1 k-point) and 45 s (bands at 3 k-points) on 16 vCPUs (AMD EPYC).", "Our DFT code, r²SCAN DFPT Γ-point phonons, permittivity and Born charges with their ground state (6 atoms, 405 k-points, 1,372-point k-mesh for the density and further k-points of its own for the field's response): 2.2 min on 16 vCPUs (AMD EPYC).", "pydefect, finite-size charge corrections, 9 runs: 2 to 3 s each on 4 vCPUs (AMD EPYC), summing to 19 s.", "Its runs, timed or not, include those on the perfect crystal, and any on an element, but not those behind its hull of competing phases."]}}